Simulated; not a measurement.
{"material": "amorphous Sm₀.₆Ti₀.₄O₁.₇ on GaN", "family": "amorphous insulators on GaN and silicon carbide", "design": {"channel": "GaN", "host": "Sm", "guest": "Ti", "share": 0.4, "nitrogen": 0}, "what": "one periodic stack of amorphous Sm₀.₆Ti₀.₄O₁.₇ and GaN(0001), with two interfaces", "formula": "Ga120Sm24Ti16H18N120O77", "method": "Quenched from the melt with the learned potential PET-MAD, and partly relaxed in r²SCAN (our DFT code) with the channel's inner planes held. The barriers use this stack's line-up, HSE06 edges for the channel, and dielectric-dependent PBE0 edges for the vibrating glass. The channel is two mirrored halves, whose backs are capped with hydrogen and face each other across a gap.", "check_against_measurements": {"summary": "Barriers for holes were compared with 18 photoemission values from three groups, mostly of simple oxides on GaN. A change of insulator within one group's values was 0.63 eV off, against 1.03 eV for predicting no change, but among the metal oxides alone it was hardly better than predicting no change. Barriers for electrons failed the same check (1.6 eV off, no better than no change), and oxynitrides, the interface's own dipole and the other properties are unchecked.", "properties": {"barrier for holes": {"bar": "missed, with an error in a change of 0.63 eV, where 0.5 was allowed and predicting no change gives 1.03", "least_change_taken_as_resolved": "0.65 eV"}}, "failed": {"barrier for electrons": "an error in a change of 1.63 eV, against a bar of 0.50 and 1.60 for predicting no change"}}, "known_limit": "Against 12 measured cases on GaN and SiC, ten of this method's conduction edges were within about 0.8 eV, as often high as low. MgO's was about 3 eV too low, and that of an oxide of Al and Ti 1.5 eV too high. So a change in the barrier for electrons between insulators was no better than predicting none. Where our DFT code holds a lanthanide's 4f shell in the core, it uses pslibrary's PAW files with an added f projector. That projector was set by agreement with VASP, so a repeat in VASP isn't wholly independent.", "caveats": ["The learned potential treated Sm as Y. DFT has Sm with its 4f shell in the core, so the edges leave out any 4f levels.", "By our own rule, a cell is partly crystallised if its cations' strongest Bragg peak is over half a perfect crystal's. Glassy ones have 0.15 to 0.4 of it, and some lie between.", "The hybrid's gaps of these glasses can miss those of real films by about 2 eV either way. Silica's is 9.9 eV against a measured 8.9 (Afanas'ev and Stesmans, 2000), and MgO's barriers on GaN are 2.3 eV for holes and 0.1 for electrons, against a measured 1.2 and 2.8 (Supardan and colleagues, 2019)."], "quench_ps": 13.8, "partly_crystallised": false, "strongest_bragg_peak_of_the_cations": 0.258, "barriers_ev": {"electrons": 1.091, "holes": 1.039}, "r2scan_gap_at_one_k_point_ev": 2.329, "largest_force_left_ev_angstrom": 0.113, "structure_from_learned_potential": {"lattice_angstrom": [[9.567, 5.524, 0.0], [-9.567, 5.524, 0.0], [0.0, 0.0, 44.965]], "sites_fractional": [["Ga", 0.0056, 0.504, 0.6265], ["Ga", 0.1728, 0.8369, 0.626], ["Ga", 0.0047, 0.0024, 0.6229], ["Ga", 0.1713, 0.3331, 0.626], ["Ga", 0.3386, 0.6682, 0.6245], ["Ga", 0.3368, 0.1704, 0.6236], ["Ga", 0.5087, 0.5085, 0.6217], ["Ga", 0.6692, 0.8357, 0.6203], ["Ga", 0.5034, 0.0024, 0.6244], ["Ga", 0.6705, 0.3344, 0.6233], ["Ga", 0.8426, 0.6714, 0.6252], ["Ga", 0.8352, 0.1704, 0.6238], ["N", 0.1716, 0.6697, 0.6109], ["N", 0.3373, 0.0025, 0.6105], ["N", 0.1705, 0.1693, 0.6092], ["N", 0.3372, 0.5024, 0.6098], ["N", 0.5, 0.8359, 0.6091], ["N", 0.5048, 0.3375, 0.6097], ["N", 0.6784, 0.6722, 0.6085], ["N", 0.838, 0.0052, 0.6093], ["N", 0.6677, 0.167, 0.6092], ["N", 0.8382, 0.5016, 0.6109], ["N", 0.0075, 0.836, 0.6098], ["N", 0.0038, 0.3371, 0.6112], ["Ga", 0.167, 0.667, 0.5671], ["Ga", 0.3333, 0.9996, 0.5667], ["Ga", 0.1674, 0.1675, 0.5663], ["Ga", 0.3329, 0.5, 0.5665], ["Ga", 0.499, 0.8335, 0.5659], ["Ga", 0.5005, 0.3335, 0.5662], ["Ga", 0.6689, 0.6671, 0.5656], ["Ga", 0.8347, 0.0014, 0.566], ["Ga", 0.6665, 0.1662, 0.5661], ["Ga", 0.8347, 0.5005, 0.567], ["Ga", 0.0011, 0.8333, 0.5666], ["Ga", 0.0008, 0.3342, 0.5672], ["N", 0.0, 0.5, 0.552], ["N", 0.1667, 0.8333, 0.552], ["N", 0.0, 0.0, 0.552], ["N", 0.1667, 0.3333, 0.552], ["N", 0.3333, 0.6667, 0.552], ["N", 0.3333, 0.1667, 0.552], ["N", 0.5, 0.5, 0.552], ["N", 0.6667, 0.8333, 0.552], ["N", 0.5, 0.0, 0.552], ["N", 0.6667, 0.3333, 0.552], ["N", 0.8333, 0.6667, 0.552], ["N", 0.8333, 0.1667, 0.552], ["Ga", 0.0, 0.5, 0.5085], ["Ga", 0.1667, 0.8333, 0.5085], ["Ga", 0.0, 0.0, 0.5085], ["Ga", 0.1667, 0.3333, 0.5085], ["Ga", 0.3333, 0.6667, 0.5085], ["Ga", 0.3333, 0.1667, 0.5085], ["Ga", 0.5, 0.5, 0.5085], ["Ga", 0.6667, 0.8333, 0.5085], ["Ga", 0.5, 0.0, 0.5085], ["Ga", 0.6667, 0.3333, 0.5085], ["Ga", 0.8333, 0.6667, 0.5085], ["Ga", 0.8333, 0.1667, 0.5085], ["N", 0.1667, 0.6667, 0.4942], ["N", 0.3333, 1.0, 0.4942], ["N", 0.1667, 0.1667, 0.4942], ["N", 0.3333, 0.5, 0.4942], ["N", 0.5, 0.8333, 0.4942], ["N", 0.5, 0.3333, 0.4942], ["N", 0.6667, 0.6667, 0.4942], ["N", 0.8333, 1.0, 0.4942], ["N", 0.6667, 0.1667, 0.4942], ["N", 0.8333, 0.5, 0.4942], ["N", 0.0, 0.8333, 0.4942], ["N", 1.0, 0.3333, 0.4942], ["Ga", 0.1667, 0.6667, 0.4507], ["Ga", 0.3333, 1.0, 0.4507], ["Ga", 0.1667, 0.1667, 0.4507], ["Ga", 0.3333, 0.5, 0.4507], ["Ga", 0.5, 0.8333, 0.4507], ["Ga", 0.5, 0.3333, 0.4507], ["Ga", 0.6667, 0.6667, 0.4507], ["Ga", 0.8333, 1.0, 0.4507], ["Ga", 0.6667, 0.1667, 0.4507], ["Ga", 0.8333, 0.5, 0.4507], ["Ga", 0.0, 0.8333, 0.4507], ["Ga", 1.0, 0.3333, 0.4507], ["N", 0.0, 0.5, 0.4365], ["N", 0.1667, 0.8333, 0.4365], ["N", 0.0, 0.0, 0.4365], ["N", 0.1667, 0.3333, 0.4365], ["N", 0.3333, 0.6667, 0.4365], ["N", 0.3333, 0.1667, 0.4365], ["N", 0.5, 0.5, 0.4365], ["N", 0.6667, 0.8333, 0.4365], ["N", 0.5, 0.0, 0.4365], ["N", 0.6667, 0.3333, 0.4365], ["N", 0.8333, 0.6667, 0.4365], ["N", 0.8333, 0.1667, 0.4365], ["Ga", 0.0, 0.5, 0.393], ["Ga", 0.1667, 0.8333, 0.393], ["Ga", 0.0, 0.0, 0.393], ["Ga", 0.1667, 0.3333, 0.393], ["Ga", 0.3333, 0.6667, 0.393], ["Ga", 0.3333, 0.1667, 0.393], ["Ga", 0.5, 0.5, 0.393], ["Ga", 0.6667, 0.8333, 0.393], ["Ga", 0.5, 0.0, 0.393], ["Ga", 0.6667, 0.3333, 0.393], ["Ga", 0.8333, 0.6667, 0.393], ["Ga", 0.8333, 0.1667, 0.393], ["N", 0.1667, 0.6667, 0.3787], ["N", 0.3333, 1.0, 0.3787], ["N", 0.1667, 0.1667, 0.3787], ["N", 0.3333, 0.5, 0.3787], ["N", 0.5, 0.8333, 0.3787], ["N", 0.5, 0.3333, 0.3787], ["N", 0.6667, 0.6667, 0.3787], ["N", 0.8333, 1.0, 0.3787], ["N", 0.6667, 0.1667, 0.3787], ["N", 0.8333, 0.5, 0.3787], ["N", 0.0, 0.8333, 0.3787], ["N", 1.0, 0.3333, 0.3787], ["H", 0.3333, 1.0, 0.356], ["H", 0.1667, 0.1667, 0.356], ["H", 0.3333, 0.5, 0.356], ["H", 0.5, 0.8333, 0.356], ["H", 0.6667, 0.6667, 0.356], ["H", 0.6667, 0.1667, 0.356], ["H", 0.8333, 0.5, 0.356], ["H", 0.0, 0.8333, 0.356], ["H", 1.0, 0.3333, 0.356], ["Ga", 0.9965, 0.5002, 0.9993], ["Ga", 0.1658, 0.8358, 0.9993], ["Ga", 0.9994, 0.9989, 0.0003], ["Ga", 0.1594, 0.3346, 0.999], ["Ga", 0.3337, 0.666, 0.9991], ["Ga", 0.3322, 0.1673, 0.0008], ["Ga", 0.4926, 0.4946, 0.0037], ["Ga", 0.666, 0.8298, 0.0003], ["Ga", 0.4955, 0.0021, 0.9986], ["Ga", 0.663, 0.3357, 0.0001], ["Ga", 0.8314, 0.668, 0.0004], ["Ga", 0.8277, 0.1638, 0.0007], ["N", 0.165, 0.6673, 0.0126], ["N", 0.3306, 0.9993, 0.0145], ["N", 0.1647, 0.1685, 0.0134], ["N", 0.3251, 0.4989, 0.0152], ["N", 0.5002, 0.8358, 0.0129], ["N", 0.497, 0.3295, 0.0163], ["N", 0.6627, 0.6637, 0.0149], ["N", 0.8318, 0.9987, 0.0141], ["N", 0.6617, 0.167, 0.0137], ["N", 0.832, 0.5012, 0.0139], ["N", 0.0004, 0.8336, 0.0146], ["N", 0.9923, 0.3332, 0.0145], ["Ga", 0.1664, 0.6666, 0.057], ["Ga", 0.3331, 0.9999, 0.0577], ["Ga", 0.1668, 0.1675, 0.0573], ["Ga", 0.3314, 0.4997, 0.0581], ["Ga", 0.4998, 0.8337, 0.057], ["Ga", 0.4999, 0.3323, 0.0587], ["Ga", 0.6667, 0.6668, 0.0582], ["Ga", 0.8335, 0.0001, 0.0577], ["Ga", 0.6655, 0.1666, 0.0574], ["Ga", 0.8334, 0.5, 0.0575], ["Ga", 0.0007, 0.8336, 0.0578], ["Ga", 0.9992, 0.3336, 0.0576], ["N", 0.0, 0.5, 0.072], ["N", 0.1667, 0.8333, 0.072], ["N", 0.0, 0.0, 0.072], ["N", 0.1667, 0.3333, 0.072], ["N", 0.3333, 0.6667, 0.072], ["N", 0.3333, 0.1667, 0.072], ["N", 0.5, 0.5, 0.072], ["N", 0.6667, 0.8333, 0.072], ["N", 0.5, 0.0, 0.072], ["N", 0.6667, 0.3333, 0.072], ["N", 0.8333, 0.6667, 0.072], ["N", 0.8333, 0.1667, 0.072], ["Ga", 0.0, 0.5, 0.1155], ["Ga", 0.1667, 0.8333, 0.1155], ["Ga", 0.0, 0.0, 0.1155], ["Ga", 0.1667, 0.3333, 0.1155], ["Ga", 0.3333, 0.6667, 0.1155], ["Ga", 0.3333, 0.1667, 0.1155], ["Ga", 0.5, 0.5, 0.1155], ["Ga", 0.6667, 0.8333, 0.1155], ["Ga", 0.5, 0.0, 0.1155], ["Ga", 0.6667, 0.3333, 0.1155], ["Ga", 0.8333, 0.6667, 0.1155], ["Ga", 0.8333, 0.1667, 0.1155], ["N", 0.1667, 0.6667, 0.1298], ["N", 0.3333, 1.0, 0.1298], ["N", 0.1667, 0.1667, 0.1298], ["N", 0.3333, 0.5, 0.1298], ["N", 0.5, 0.8333, 0.1298], ["N", 0.5, 0.3333, 0.1298], ["N", 0.6667, 0.6667, 0.1298], ["N", 0.8333, 1.0, 0.1298], ["N", 0.6667, 0.1667, 0.1298], ["N", 0.8333, 0.5, 0.1298], ["N", 0.0, 0.8333, 0.1298], ["N", 1.0, 0.3333, 0.1298], ["Ga", 0.1667, 0.6667, 0.1733], ["Ga", 0.3333, 1.0, 0.1733], ["Ga", 0.1667, 0.1667, 0.1733], ["Ga", 0.3333, 0.5, 0.1733], ["Ga", 0.5, 0.8333, 0.1733], ["Ga", 0.5, 0.3333, 0.1733], ["Ga", 0.6667, 0.6667, 0.1733], ["Ga", 0.8333, 1.0, 0.1733], ["Ga", 0.6667, 0.1667, 0.1733], ["Ga", 0.8333, 0.5, 0.1733], ["Ga", 0.0, 0.8333, 0.1733], ["Ga", 1.0, 0.3333, 0.1733], ["N", 0.0, 0.5, 0.1875], ["N", 0.1667, 0.8333, 0.1875], ["N", 0.0, 0.0, 0.1875], ["N", 0.1667, 0.3333, 0.1875], ["N", 0.3333, 0.6667, 0.1875], ["N", 0.3333, 0.1667, 0.1875], ["N", 0.5, 0.5, 0.1875], ["N", 0.6667, 0.8333, 0.1875], ["N", 0.5, 0.0, 0.1875], ["N", 0.6667, 0.3333, 0.1875], ["N", 0.8333, 0.6667, 0.1875], ["N", 0.8333, 0.1667, 0.1875], ["Ga", 0.0, 0.5, 0.231], ["Ga", 0.1667, 0.8333, 0.231], ["Ga", 0.0, 0.0, 0.231], ["Ga", 0.1667, 0.3333, 0.231], ["Ga", 0.3333, 0.6667, 0.231], ["Ga", 0.3333, 0.1667, 0.231], ["Ga", 0.5, 0.5, 0.231], ["Ga", 0.6667, 0.8333, 0.231], ["Ga", 0.5, 0.0, 0.231], ["Ga", 0.6667, 0.3333, 0.231], ["Ga", 0.8333, 0.6667, 0.231], ["Ga", 0.8333, 0.1667, 0.231], ["N", 0.1667, 0.6667, 0.2453], ["N", 0.3333, 1.0, 0.2453], ["N", 0.1667, 0.1667, 0.2453], ["N", 0.3333, 0.5, 0.2453], ["N", 0.5, 0.8333, 0.2453], ["N", 0.5, 0.3333, 0.2453], ["N", 0.6667, 0.6667, 0.2453], ["N", 0.8333, 1.0, 0.2453], ["N", 0.6667, 0.1667, 0.2453], ["N", 0.8333, 0.5, 0.2453], ["N", 0.0, 0.8333, 0.2453], ["N", 1.0, 0.3333, 0.2453], ["H", 0.3333, 1.0, 0.268], ["H", 0.1667, 0.1667, 0.268], ["H", 0.3333, 0.5, 0.268], ["H", 0.5, 0.8333, 0.268], ["H", 0.6667, 0.6667, 0.268], ["H", 0.6667, 0.1667, 0.268], ["H", 0.8333, 0.5, 0.268], ["H", 0.0, 0.8333, 0.268], ["H", 1.0, 0.3333, 0.268], ["O", 0.1925, 0.8453, 0.6681], ["Ti", 0.8995, 0.5335, 0.7601], ["O", 0.4834, 0.0055, 0.9569], ["O", 0.6692, 0.9117, 0.8414], ["O", 0.9315, 0.1039, 0.8302], ["O", 0.7998, 0.2762, 0.8513], ["O", 0.1582, 0.271, 0.8627], ["O", 0.0353, 0.5332, 0.6678], ["O", 0.3409, 0.178, 0.6645], ["O", 0.3402, 0.6605, 0.9581], ["O", 0.8432, 0.6787, 0.7677], ["O", 0.7594, 0.0929, 0.7874], ["O", 0.4921, 0.8068, 0.7125], ["Sm", 0.1362, 0.8602, 0.873], ["O", 0.8481, 0.3495, 0.7648], ["Ti", 0.7667, 0.9453, 0.8076], ["O", 0.8453, 0.9904, 0.9127], ["O", 0.5071, 0.0073, 0.6679], ["Sm", 0.264, 0.3283, 0.7568], ["O", 0.1198, 0.3835, 0.7381], ["O", 0.9968, 0.2685, 0.907], ["Ti", 0.9245, 0.3127, 0.9379], ["O", 0.5536, 0.7532, 0.8996], ["O", 0.8042, 0.1583, 0.665], ["Sm", 0.1688, 0.0328, 0.6934], ["Ti", 0.6459, 0.2545, 0.879], ["Sm", 0.9215, 0.2026, 0.7503], ["O", 0.5238, 0.2118, 0.8452], ["O", 0.3369, 0.216, 0.7272], ["O", 0.8453, 0.7495, 0.9039], ["O", 0.529, 0.1241, 0.7779], ["Sm", 0.9359, 0.5139, 0.8549], ["Sm", 0.6154, 0.6386, 0.7509], ["O", 0.7025, 0.7578, 0.7107], ["Sm", 0.8478, 0.1193, 0.8725], ["O", 0.0855, 0.6316, 0.7699], ["O", 0.6608, 0.8359, 0.7745], ["Ti", 0.1158, 0.179, 0.8218], ["O", 0.5938, 0.51, 0.9177], ["Sm", 0.1863, 0.4889, 0.6944], ["O", 0.7999, 0.3279, 0.9135], ["Ti", 0.4892, 0.2383, 0.7524], ["O", 0.2318, 0.3698, 0.8106], ["Sm", 0.4669, 0.4488, 0.8123], ["O", 0.3272, 0.8725, 0.9062], ["O", 0.1838, 0.9282, 0.7746], ["Ti", 0.845, 0.6845, 0.8111], ["Sm", 0.6309, 0.9619, 0.9306], ["O", 0.342, 0.1576, 0.9591], ["Ti", 0.2145, 0.812, 0.7493], ["O", 0.8315, 0.5002, 0.8081], ["Sm", 0.1097, 0.1685, 0.9282], ["O", 0.3595, 0.6759, 0.6667], ["O", 0.324, 0.3262, 0.9164], ["Sm", 0.7205, 0.2619, 0.8054], ["O", 0.4969, 0.2148, 0.9073], ["O", 0.9879, 0.0547, 0.7238], ["O", 0.9973, 0.9835, 0.9589], ["O", 0.7246, 0.4545, 0.876], ["Sm", 0.8244, 0.9813, 0.689], ["O", 0.5941, 0.423, 0.7588], ["O", 0.2025, 0.693, 0.7132], ["O", 0.7327, 0.0941, 0.7194], ["Ti", 0.3619, 0.8353, 0.6929], ["Sm", 0.3446, 0.2313, 0.8748], ["O", 0.6731, 0.629, 0.8252], ["Sm", 0.4161, 0.5594, 0.9271], ["O", 0.5417, 0.5381, 0.6621], ["O", 0.0694, 0.1459, 0.7794], ["O", 0.0286, 0.6439, 0.8962], ["O", 0.1966, 0.0755, 0.8381], ["Sm", 0.1835, 0.6678, 0.9291], ["O", 0.9011, 0.5497, 0.7202], ["Ti", 0.4899, 0.3393, 0.9395], ["O", 0.6498, 0.3679, 0.96], ["Sm", 0.4935, 0.3523, 0.6892], ["O", 0.9892, 0.4986, 0.9562], ["O", 0.4146, 0.5465, 0.7758], ["O", 0.4345, 0.4533, 0.8605], ["O", 0.1793, 0.3371, 0.666], ["Ti", 0.0125, 0.6718, 0.69], ["Sm", 0.257, 0.6001, 0.7963], ["Ti", 0.8421, 0.8458, 0.9372], ["O", 0.3038, 0.88, 0.8442], ["O", 0.2052, 0.0342, 0.9059], ["Sm", 0.8162, 0.5392, 0.9252], ["O", 0.8931, 0.8764, 0.8046], ["Sm", 0.5617, 0.9534, 0.7532], ["O", 0.9653, 0.7251, 0.8421], ["Ti", 0.5428, 0.6811, 0.6871], ["O", 0.3532, 0.8139, 0.7753], ["O", 0.6295, 0.0622, 0.8877], ["Ti", 0.6571, 0.1643, 0.6863], ["Ti", 0.2471, 0.4731, 0.8582], ["O", 0.4412, 0.5213, 0.7143], ["O", 0.8034, 0.1535, 0.9592], ["O", 0.1047, 0.3155, 0.9598], ["Sm", 0.3407, 0.0344, 0.8097], ["O", 0.5814, 0.2294, 0.7175], ["O", 0.1152, 0.4999, 0.8383], ["Ti", 0.3262, 0.9996, 0.9346], ["O", 0.0012, 0.9987, 0.6636], ["O", 0.3673, 0.9493, 0.7245], ["Sm", 0.9931, 0.9204, 0.7592], ["O", 0.3858, 0.6409, 0.8366], ["O", 0.4429, 0.4459, 0.9653], ["Sm", 0.4592, 0.8334, 0.8649], ["O", 0.6809, 0.8229, 0.9587], ["O", 0.3747, 0.241, 0.7881], ["O", 0.6531, 0.8287, 0.6605], ["O", 0.6583, 0.3107, 0.6646], ["O", 0.2592, 0.5603, 0.8943], ["O", 0.0736, 0.8352, 0.7219], ["Sm", 0.6533, 0.636, 0.8754], ["O", 0.8435, 0.6936, 0.9601], ["O", 0.8914, 0.6791, 0.6653], ["O", 0.1933, 0.8516, 0.9573]]}, "structure_after_r2scan": {"lattice_angstrom": [[9.567, 5.524, 0.0], [-9.567, 5.524, 0.0], [0.0, 0.0, 44.965]], "sites_fractional": [["Ga", 0.0045, 0.5009, 0.6259], ["Ga", 0.1715, 0.8333, 0.6246], ["Ga", 0.006, 0.0002, 0.622], ["Ga", 0.1694, 0.3305, 0.6254], ["Ga", 0.3359, 0.6654, 0.6237], ["Ga", 0.3365, 0.1688, 0.6224], ["Ga", 0.5078, 0.508, 0.621], ["Ga", 0.6677, 0.8337, 0.6199], ["Ga", 0.5014, 0.9995, 0.6239], ["Ga", 0.6706, 0.332, 0.6228], ["Ga", 0.841, 0.6685, 0.624], ["Ga", 0.8344, 0.169, 0.6234], ["N", 0.1697, 0.6665, 0.6101], ["N", 0.3365, 0.0004, 0.6098], ["N", 0.1705, 0.1681, 0.6086], ["N", 0.3356, 0.5, 0.6094], ["N", 0.4988, 0.8338, 0.6087], ["N", 0.5055, 0.3372, 0.6094], ["N", 0.6778, 0.6717, 0.608], ["N", 0.8378, 0.0034, 0.6094], ["N", 0.6662, 0.164, 0.6089], ["N", 0.8376, 0.499, 0.6102], ["N", 0.0067, 0.8332, 0.6091], ["N", 0.0027, 0.3346, 0.6106], ["Ga", 0.1667, 0.6666, 0.5668], ["Ga", 0.3334, 0.9995, 0.5664], ["Ga", 0.1672, 0.1676, 0.5659], ["Ga", 0.3326, 0.4997, 0.5663], ["Ga", 0.4987, 0.8334, 0.5658], ["Ga", 0.5008, 0.3337, 0.566], ["Ga", 0.6689, 0.6672, 0.5653], ["Ga", 0.8346, 0.0013, 0.566], ["Ga", 0.6663, 0.1659, 0.5659], ["Ga", 0.8345, 0.5001, 0.5667], ["Ga", 0.0011, 0.833, 0.5662], ["Ga", 0.0008, 0.3342, 0.567], ["N", 0.0, 0.5, 0.552], ["N", 0.1667, 0.8333, 0.552], ["N", 0.0, 0.0, 0.552], ["N", 0.1667, 0.3333, 0.552], ["N", 0.3333, 0.6667, 0.552], ["N", 0.3333, 0.1667, 0.552], ["N", 0.5, 0.5, 0.552], ["N", 0.6667, 0.8333, 0.552], ["N", 0.5, 0.0, 0.552], ["N", 0.6667, 0.3333, 0.552], ["N", 0.8333, 0.6667, 0.552], ["N", 0.8333, 0.1667, 0.552], ["Ga", 0.0, 0.5, 0.5085], ["Ga", 0.1667, 0.8333, 0.5085], ["Ga", 0.0, 0.0, 0.5085], ["Ga", 0.1667, 0.3333, 0.5085], ["Ga", 0.3333, 0.6667, 0.5085], ["Ga", 0.3333, 0.1667, 0.5085], ["Ga", 0.5, 0.5, 0.5085], ["Ga", 0.6667, 0.8333, 0.5085], ["Ga", 0.5, 0.0, 0.5085], ["Ga", 0.6667, 0.3333, 0.5085], ["Ga", 0.8333, 0.6667, 0.5085], ["Ga", 0.8333, 0.1667, 0.5085], ["N", 0.1667, 0.6667, 0.4942], ["N", 0.3333, 1.0, 0.4942], ["N", 0.1667, 0.1667, 0.4942], ["N", 0.3333, 0.5, 0.4942], ["N", 0.5, 0.8333, 0.4942], ["N", 0.5, 0.3333, 0.4942], ["N", 0.6667, 0.6667, 0.4942], ["N", 0.8333, 1.0, 0.4942], ["N", 0.6667, 0.1667, 0.4942], ["N", 0.8333, 0.5, 0.4942], ["N", 0.0, 0.8333, 0.4942], ["N", 1.0, 0.3333, 0.4942], ["Ga", 0.1667, 0.6667, 0.4507], ["Ga", 0.3333, 1.0, 0.4507], ["Ga", 0.1667, 0.1667, 0.4507], ["Ga", 0.3333, 0.5, 0.4507], ["Ga", 0.5, 0.8333, 0.4507], ["Ga", 0.5, 0.3333, 0.4507], ["Ga", 0.6667, 0.6667, 0.4507], ["Ga", 0.8333, 1.0, 0.4507], ["Ga", 0.6667, 0.1667, 0.4507], ["Ga", 0.8333, 0.5, 0.4507], ["Ga", 0.0, 0.8333, 0.4507], ["Ga", 1.0, 0.3333, 0.4507], ["N", 0.0, 0.5, 0.4365], ["N", 0.1667, 0.8333, 0.4365], ["N", 0.0, 0.0, 0.4365], ["N", 0.1667, 0.3333, 0.4365], ["N", 0.3333, 0.6667, 0.4365], ["N", 0.3333, 0.1667, 0.4365], ["N", 0.5, 0.5, 0.4365], ["N", 0.6667, 0.8333, 0.4365], ["N", 0.5, 0.0, 0.4365], ["N", 0.6667, 0.3333, 0.4365], ["N", 0.8333, 0.6667, 0.4365], ["N", 0.8333, 0.1667, 0.4365], ["Ga", 0.0, 0.5, 0.393], ["Ga", 0.1667, 0.8333, 0.393], ["Ga", 0.0, 0.0, 0.393], ["Ga", 0.1667, 0.3333, 0.393], ["Ga", 0.3333, 0.6667, 0.393], ["Ga", 0.3333, 0.1667, 0.393], ["Ga", 0.5, 0.5, 0.393], ["Ga", 0.6667, 0.8333, 0.393], ["Ga", 0.5, 0.0, 0.393], ["Ga", 0.6667, 0.3333, 0.393], ["Ga", 0.8333, 0.6667, 0.393], ["Ga", 0.8333, 0.1667, 0.393], ["N", 0.1667, 0.6667, 0.3787], ["N", 0.3333, 1.0, 0.3787], ["N", 0.1667, 0.1667, 0.3787], ["N", 0.3333, 0.5, 0.3787], ["N", 0.5, 0.8333, 0.3787], ["N", 0.5, 0.3333, 0.3787], ["N", 0.6667, 0.6667, 0.3787], ["N", 0.8333, 1.0, 0.3787], ["N", 0.6667, 0.1667, 0.3787], ["N", 0.8333, 0.5, 0.3787], ["N", 0.0, 0.8333, 0.3787], ["N", 1.0, 0.3333, 0.3787], ["H", 0.3333, 1.0, 0.356], ["H", 0.1667, 0.1667, 0.356], ["H", 0.3333, 0.5, 0.356], ["H", 0.5, 0.8333, 0.356], ["H", 0.6667, 0.6667, 0.356], ["H", 0.6667, 0.1667, 0.356], ["H", 0.8333, 0.5, 0.356], ["H", 0.0, 0.8333, 0.356], ["H", 1.0, 0.3333, 0.356], ["Ga", 0.9945, 0.4985, 0.0004], ["Ga", 0.1654, 0.835, 0.9996], ["Ga", 0.9973, 0.9964, 0.0017], ["Ga", 0.1596, 0.3352, 0.0006], ["Ga", 0.3348, 0.6663, 0.9995], ["Ga", 0.3307, 0.1661, 0.0011], ["Ga", 0.4919, 0.4935, 0.0036], ["Ga", 0.6643, 0.8294, 0.0002], ["Ga", 0.4953, 0.003, 0.0], ["Ga", 0.6613, 0.3342, 0.0003], ["Ga", 0.83, 0.6676, 0.0009], ["Ga", 0.827, 0.1625, 0.0014], ["N", 0.1647, 0.6661, 0.0128], ["N", 0.3289, 0.9986, 0.015], ["N", 0.1634, 0.1674, 0.0139], ["N", 0.3264, 0.4993, 0.0156], ["N", 0.5001, 0.8363, 0.0135], ["N", 0.4959, 0.3285, 0.0164], ["N", 0.661, 0.6632, 0.015], ["N", 0.8301, 0.997, 0.0147], ["N", 0.6624, 0.1676, 0.0143], ["N", 0.83, 0.5005, 0.0142], ["N", 0.9999, 0.8315, 0.0151], ["N", 0.991, 0.3323, 0.0153], ["Ga", 0.1666, 0.6667, 0.057], ["Ga", 0.3328, 0.9998, 0.0579], ["Ga", 0.1668, 0.1673, 0.0576], ["Ga", 0.3319, 0.5, 0.0583], ["Ga", 0.5002, 0.8339, 0.0572], ["Ga", 0.4997, 0.3322, 0.0587], ["Ga", 0.6663, 0.6666, 0.0581], ["Ga", 0.8329, 0.9996, 0.058], ["Ga", 0.6659, 0.167, 0.0576], ["Ga", 0.8329, 0.4999, 0.0576], ["Ga", 0.0006, 0.833, 0.058], ["Ga", 0.9988, 0.3334, 0.0581], ["N", 0.0, 0.5, 0.072], ["N", 0.1667, 0.8333, 0.072], ["N", 0.0, 0.0, 0.072], ["N", 0.1667, 0.3333, 0.072], ["N", 0.3333, 0.6667, 0.072], ["N", 0.3333, 0.1667, 0.072], ["N", 0.5, 0.5, 0.072], ["N", 0.6667, 0.8333, 0.072], ["N", 0.5, 0.0, 0.072], ["N", 0.6667, 0.3333, 0.072], ["N", 0.8333, 0.6667, 0.072], ["N", 0.8333, 0.1667, 0.072], ["Ga", 0.0, 0.5, 0.1155], ["Ga", 0.1667, 0.8333, 0.1155], ["Ga", 0.0, 0.0, 0.1155], ["Ga", 0.1667, 0.3333, 0.1155], ["Ga", 0.3333, 0.6667, 0.1155], ["Ga", 0.3333, 0.1667, 0.1155], ["Ga", 0.5, 0.5, 0.1155], ["Ga", 0.6667, 0.8333, 0.1155], ["Ga", 0.5, 0.0, 0.1155], ["Ga", 0.6667, 0.3333, 0.1155], ["Ga", 0.8333, 0.6667, 0.1155], ["Ga", 0.8333, 0.1667, 0.1155], ["N", 0.1667, 0.6667, 0.1298], ["N", 0.3333, 1.0, 0.1298], ["N", 0.1667, 0.1667, 0.1298], ["N", 0.3333, 0.5, 0.1298], ["N", 0.5, 0.8333, 0.1298], ["N", 0.5, 0.3333, 0.1298], ["N", 0.6667, 0.6667, 0.1298], ["N", 0.8333, 1.0, 0.1298], ["N", 0.6667, 0.1667, 0.1298], ["N", 0.8333, 0.5, 0.1298], ["N", 0.0, 0.8333, 0.1298], ["N", 1.0, 0.3333, 0.1298], ["Ga", 0.1667, 0.6667, 0.1733], ["Ga", 0.3333, 1.0, 0.1733], ["Ga", 0.1667, 0.1667, 0.1733], ["Ga", 0.3333, 0.5, 0.1733], ["Ga", 0.5, 0.8333, 0.1733], ["Ga", 0.5, 0.3333, 0.1733], ["Ga", 0.6667, 0.6667, 0.1733], ["Ga", 0.8333, 1.0, 0.1733], ["Ga", 0.6667, 0.1667, 0.1733], ["Ga", 0.8333, 0.5, 0.1733], ["Ga", 0.0, 0.8333, 0.1733], ["Ga", 1.0, 0.3333, 0.1733], ["N", 0.0, 0.5, 0.1875], ["N", 0.1667, 0.8333, 0.1875], ["N", 0.0, 0.0, 0.1875], ["N", 0.1667, 0.3333, 0.1875], ["N", 0.3333, 0.6667, 0.1875], ["N", 0.3333, 0.1667, 0.1875], ["N", 0.5, 0.5, 0.1875], ["N", 0.6667, 0.8333, 0.1875], ["N", 0.5, 0.0, 0.1875], ["N", 0.6667, 0.3333, 0.1875], ["N", 0.8333, 0.6667, 0.1875], ["N", 0.8333, 0.1667, 0.1875], ["Ga", 0.0, 0.5, 0.231], ["Ga", 0.1667, 0.8333, 0.231], ["Ga", 0.0, 0.0, 0.231], ["Ga", 0.1667, 0.3333, 0.231], ["Ga", 0.3333, 0.6667, 0.231], ["Ga", 0.3333, 0.1667, 0.231], ["Ga", 0.5, 0.5, 0.231], ["Ga", 0.6667, 0.8333, 0.231], ["Ga", 0.5, 0.0, 0.231], ["Ga", 0.6667, 0.3333, 0.231], ["Ga", 0.8333, 0.6667, 0.231], ["Ga", 0.8333, 0.1667, 0.231], ["N", 0.1667, 0.6667, 0.2453], ["N", 0.3333, 1.0, 0.2453], ["N", 0.1667, 0.1667, 0.2453], ["N", 0.3333, 0.5, 0.2453], ["N", 0.5, 0.8333, 0.2453], ["N", 0.5, 0.3333, 0.2453], ["N", 0.6667, 0.6667, 0.2453], ["N", 0.8333, 1.0, 0.2453], ["N", 0.6667, 0.1667, 0.2453], ["N", 0.8333, 0.5, 0.2453], ["N", 0.0, 0.8333, 0.2453], ["N", 1.0, 0.3333, 0.2453], ["H", 0.3333, 1.0, 0.268], ["H", 0.1667, 0.1667, 0.268], ["H", 0.3333, 0.5, 0.268], ["H", 0.5, 0.8333, 0.268], ["H", 0.6667, 0.6667, 0.268], ["H", 0.6667, 0.1667, 0.268], ["H", 0.8333, 0.5, 0.268], ["H", 0.0, 0.8333, 0.268], ["H", 1.0, 0.3333, 0.268], ["O", 0.1933, 0.8347, 0.6663], ["Ti", 0.872, 0.5142, 0.7572], ["O", 0.4829, 0.0138, 0.9591], ["O", 0.6234, 0.8559, 0.8343], ["O", 0.8993, 0.0621, 0.8348], ["O", 0.7858, 0.2691, 0.8504], ["O", 0.1296, 0.2405, 0.8633], ["O", 0.0297, 0.5219, 0.667], ["O", 0.3447, 0.1751, 0.6628], ["O", 0.3492, 0.665, 0.9589], ["O", 0.8154, 0.6517, 0.7655], ["O", 0.7359, 0.078, 0.7901], ["O", 0.473, 0.7895, 0.7118], ["Sm", 0.0811, 0.8461, 0.8745], ["O", 0.8191, 0.3324, 0.7635], ["Ti", 0.7552, 0.9303, 0.8078], ["O", 0.8542, 0.9996, 0.9144], ["O", 0.5014, 0.9992, 0.6672], ["Sm", 0.216, 0.2655, 0.7562], ["O", 0.1092, 0.3876, 0.7451], ["O", 0.0251, 0.301, 0.9097], ["Ti", 0.9259, 0.3136, 0.9399], ["O", 0.5579, 0.7498, 0.8979], ["O", 0.8028, 0.1549, 0.6643], ["Sm", 0.1771, 0.0219, 0.6934], ["Ti", 0.6332, 0.2359, 0.8786], ["Sm", 0.8966, 0.1897, 0.7518], ["O", 0.5079, 0.1999, 0.8446], ["O", 0.3391, 0.2098, 0.7248], ["O", 0.849, 0.7545, 0.9046], ["O", 0.5045, 0.0939, 0.7766], ["Sm", 0.9284, 0.5046, 0.8546], ["Sm", 0.5932, 0.6147, 0.7515], ["O", 0.6995, 0.7524, 0.7106], ["Sm", 0.8705, 0.1493, 0.8762], ["O", 0.0578, 0.613, 0.7656], ["O", 0.6847, 0.8402, 0.7686], ["Ti", 0.084, 0.1443, 0.824], ["O", 0.5897, 0.5012, 0.9169], ["Sm", 0.192, 0.4805, 0.6968], ["O", 0.798, 0.3071, 0.9124], ["Ti", 0.4752, 0.2148, 0.7519], ["O", 0.2065, 0.325, 0.81], ["Sm", 0.442, 0.4038, 0.8108], ["O", 0.3506, 0.8756, 0.9098], ["O", 0.1466, 0.9027, 0.7714], ["Ti", 0.8186, 0.6614, 0.8096], ["Sm", 0.6137, 0.9559, 0.9293], ["O", 0.3324, 0.1546, 0.9596], ["Ti", 0.1871, 0.7912, 0.7467], ["O", 0.8347, 0.496, 0.8073], ["Sm", 0.1078, 0.1635, 0.9309], ["O", 0.352, 0.6721, 0.6654], ["O", 0.3241, 0.3193, 0.9163], ["Sm", 0.6918, 0.2512, 0.8056], ["O", 0.4891, 0.1986, 0.9085], ["O", 0.0138, 0.0758, 0.7233], ["O", 0.9905, 0.9745, 0.9609], ["O", 0.7101, 0.4357, 0.8765], ["Sm", 0.8315, 0.9823, 0.6874], ["O", 0.5877, 0.3923, 0.7643], ["O", 0.1856, 0.6801, 0.7115], ["O", 0.7202, 0.0779, 0.7181], ["Ti", 0.3458, 0.8241, 0.6906], ["Sm", 0.3319, 0.2113, 0.8745], ["O", 0.6421, 0.6024, 0.8185], ["Sm", 0.4154, 0.5551, 0.9257], ["O", 0.5405, 0.5416, 0.6609], ["O", 0.0181, 0.1079, 0.7822], ["O", 0.0188, 0.6354, 0.897], ["O", 0.1716, 0.0474, 0.8377], ["Sm", 0.1819, 0.664, 0.9298], ["O", 0.8711, 0.5224, 0.717], ["Ti", 0.4837, 0.3312, 0.9396], ["O", 0.6443, 0.3571, 0.9601], ["Sm", 0.4992, 0.3519, 0.6882], ["O", 0.9796, 0.4934, 0.9577], ["O", 0.3853, 0.5034, 0.7737], ["O", 0.414, 0.4384, 0.86], ["O", 0.1708, 0.3276, 0.6653], ["Ti", 0.9948, 0.6501, 0.6891], ["Sm", 0.2129, 0.549, 0.79], ["Ti", 0.8373, 0.845, 0.9384], ["O", 0.2463, 0.8332, 0.8463], ["O", 0.199, 0.0228, 0.9078], ["Sm", 0.8087, 0.5297, 0.926], ["O", 0.8794, 0.8513, 0.805], ["Sm", 0.5448, 0.9322, 0.7529], ["O", 0.8901, 0.6941, 0.848], ["Ti", 0.5417, 0.6817, 0.6867], ["O", 0.3219, 0.7926, 0.7745], ["O", 0.6248, 0.0553, 0.8843], ["Ti", 0.6515, 0.1548, 0.6858], ["Ti", 0.2364, 0.4591, 0.8562], ["O", 0.4323, 0.5168, 0.7118], ["O", 0.8072, 0.1518, 0.9602], ["O", 0.1112, 0.3247, 0.9616], ["Sm", 0.3049, 0.984, 0.8075], ["O", 0.576, 0.2142, 0.717], ["O", 0.0865, 0.4534, 0.8358], ["Ti", 0.3273, 0.9974, 0.9352], ["O", 0.0081, 0.992, 0.6623], ["O", 0.3425, 0.9357, 0.7223], ["Sm", 0.9453, 0.8891, 0.7556], ["O", 0.3524, 0.6084, 0.8322], ["O", 0.4434, 0.4416, 0.9654], ["Sm", 0.4286, 0.8006, 0.8638], ["O", 0.6758, 0.8215, 0.9587], ["O", 0.3456, 0.1966, 0.7846], ["O", 0.649, 0.8286, 0.6601], ["O", 0.6595, 0.3038, 0.6638], ["O", 0.2633, 0.5715, 0.8896], ["O", 0.0467, 0.8078, 0.7191], ["Sm", 0.6586, 0.6316, 0.8719], ["O", 0.8352, 0.6905, 0.9608], ["O", 0.8829, 0.6701, 0.6639], ["O", 0.1907, 0.8481, 0.9578]]}, "definitions": "The barrier for holes is the channel's valence edge less the insulator's, and that for electrons is the insulator's conduction edge less the channel's. By our own rule, the glass's valence edge passes over one filled level for every 20 anions, which in oxides usually puts it 0.2 to 0.7 eV under the highest, and with nitrogen can put it further. Its conduction edge passes over up to as many empty levels that are spread over fewer than ten atoms.", "run_times": ["r²SCAN and HSE06 on the channel's crystal in our DFT code (4 atoms): 11 s on 16 vCPUs (Intel Xeon).", "melt, quench and vibrations of the glass with PET-MAD, 6 runs (100 atoms): 1,470 to 1,981 s each on 4 vCPUs (AMD EPYC).", "r²SCAN relaxation of the glass in our DFT code, 6 runs (100 atoms): 334 to 703 s each on 16 vCPUs (Intel Xeon).", "levels of the glass in our DFT code, once with HSE06 and twice with dielectric-dependent PBE0, 6 runs (100 atoms): 313 to 449 s each on 16 vCPUs (AMD EPYC, Intel Xeon).", "melt and quench of the insulator on the channel with PET-MAD, 10 runs (285 atoms): 716 to 1,649 s each on 16 vCPUs (AMD EPYC, Intel Xeon).", "r²SCAN relaxation of the stack in our DFT code, 10 runs (375 atoms): 560 to 1,437 s each on 16 vCPUs (AMD EPYC, Intel Xeon)."]}